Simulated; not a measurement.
{"formula": "Er2Ti3Si4", "space_group": "P4_12_12", "property": "magnetic ground state among collinear orders", "method": {"name": "r²SCAN", "program": "our DFT code", "known_error": "On metals with no moment on V to Ni or in an f shell in our tests, it told rightly whether a magnet has a net moment or is an antiferromagnet in 4 of 7, gave moments to 7 of 18 that have no magnetic order, and made weak magnets' moments several times too large. Its competing phases and elements may have used any of our builds. Put on one zero, their energies agreed within 0.13 meV per atom in nine of ten, but about one magnetic run in fifty ended in another state."}, "notes": ["The moments are spins alone, and a site's is that within a sphere whose radius is about 0.4 of its atom's shortest bond.", "A label such as Ti1 counts that element's sites, in the structure's order.", "Er is calculated as trivalent, with its 4f electrons held in the core, so their moment and levels are left out. Its PAW file is pslibrary's, regenerated with an added f projector that was set by agreement with VASP."], "caution": "Some of these results are doubtful; see the notes after them.", "values": {"magnetic_order_without_4f_moments": "ferromagnetic", "kind_of_order_is_decided_in_this_method": true, "net_moment_without_4f_moments_μB_per_formula_unit": 1.23, "magnetisation_without_4f_moments_T": 0.091, "site_moments_without_4f_moments_μB": {"Er": 0.04, "Ti1": 0.48, "Ti2": 0.15}, "spin_polarisation_at_fermi_level_percent_without_4f_moments": -4, "list_of_orders": [{"order": "parallel spins", "energy_meV_per_magnetic_atom": 0}, {"order": "spins opposed in all of the Ti1–Ti1 pairs at 4.88 Å, none at 7.01 Å and none at 7.28 Å (0.3 μB on Ti)", "energy_meV_per_magnetic_atom": 14.6}, {"order": "spins opposed in 3/4 of the Ti1–Ti1 pairs at 4.88 Å, none at 7.01 Å and half at 7.28 Å (0.3 μB on Ti)", "energy_meV_per_magnetic_atom": 14.7}, {"order": "spins opposed in half of the Ti1–Ti1 pairs at 4.88 Å, all at 7.01 Å and none at 7.28 Å (0.4 μB on Ti)", "energy_meV_per_magnetic_atom": 15.4}]}, "structure": {"cell": {"a": 7.01, "c": 12.856}, "sites": [["Er", "8b", 0.0005, 0.3408, 0.0337], ["Ti", "4a", 0.672, 0.672, 0], ["Ti", "8b", -0.0077, 0.8478, 0.1243], ["Si", "8b", 0.0473, 0.7087, 0.9358], ["Si", "8b", 0.1311, 0.2044, 0.8171]], "relaxed_in": "r²SCAN", "starting_structure": "a measured one from the Crystallography Open Database"}, "ground_state": {"method": "r²SCAN", "program": "our DFT code", "energy_above_hull_meV_per_atom": 0}, "notes_on_the_results": {"notes": ["By their coarse meshes of k-points, the list's energies can be several meV off.", "The polarisation is averaged over about 0.1 eV, and is negative since it favours the minority spin.", "DFT often gives a metal weak moments, outside its 4f shells, that the real one lacks, so this one's may not be real. In the real crystal, ordered 4f spins can induce such weak moments, and set their order.", "This is the lowest state found from ten collinear starts. The list's distances and energies, per magnetic atom, are from rougher runs with fewer k-points, on the structure relaxed from parallel spins. With the two compared states relaxed and with the full k-points, the best other state lies 12.9 meV per magnetic atom higher. The list leaves out further states, from +15.5 up. The atoms that count as magnetic here are 1/3 of the Ti."]}}